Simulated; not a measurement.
{"formula": "K2PuZrS4", "space_group": "P2/m", "property": "band gap", "method": {"name": "HSE06, without phonons or spin–orbit coupling", "program": "dft", "known_error": "In our tests HSE06 left no gap in two magnets that are measured to have one of about 1 eV or more."}, "notes": ["The calculation keeps the crystal's symmetry, so it could miss a gap that needs orbitals or charges to order, or atoms to pair.", "The remaining notes are on the crystal's structure and ground state.", "A partly filled 5f shell has several states in r²SCAN, and a calculation can end in one that is up to 0.1 eV per atom above the lowest, with another gap and another ranking of the magnetic orders. In our tests, r²SCAN's volumes for metals with moments on plutonium ran from 6% too small to 10% too large.", "The ground state's moments on plutonium are the spins alone, without the orbital moments that spin–orbit coupling brings. The real moments on plutonium, and their order, may be quite different, and in many such metals they vanish.", "DFT can miss strong correlation in the 5f bands of plutonium, so the real states at the Fermi level may be quite different.", "r²SCAN can give a metal moments that are too large, or that the real one lacks, and can choose the wrong order."], "caution": "The crystal's structure or ground state is in some doubt; see the notes after the results.", "values": {"band_gap_eV": 0.0}, "structure": {"cell": {"a": 6.946, "b": 3.936, "c": 7.658, "beta": 107.08}, "sites": [["K", "1a", 0, 0, 0], ["K", "1e", 0.5, 0.5, 0], ["Pu", "1f", 0, 0.5, 0.5], ["Zr", "1g", 0.5, 0, 0.5], ["S", "2m", 0.255, 0, 0.7045], ["S", "2n", 0.2836, 0.5, 0.3013]], "relaxed_in": "r²SCAN", "starting_structure": "a calculated one from the Alexandria database"}, "ground_state": {"method": "r²SCAN", "program": "dft", "energy_above_hull_meV_per_atom": 23, "band_gap_eV": 0.0, "band_gap_with_spin_orbit_eV": 0.0, "magnetic_order": "antiferromagnetic", "kind_of_order_is_decided_in_this_method": false}, "notes_on_the_results": {"notes": ["The remaining notes are on the crystal's structure and ground state.", "The magnetic order is undecided, since the lowest states are too close to rank with confidence."]}, "run_times": {"this_property": ["HSE06 single point with band energies, 2 runs (16 atoms, 40 k-points, bands at 10 k-points, spin-polarised): 19 to 39 min each on 32 vCPUs (Intel Xeon).", "PBEsol+U single point, 3 runs (16 atoms, 8 k-points, spin-polarised): 11 to 83 s each on 4 vCPUs (Intel Xeon), summing to 1.8 min.", "PBEsol+U search for the lowest filling of the orbitals (16 atoms, 8 k-points, spin-polarised, light settings): 2.5 min on 4 vCPUs (Intel Xeon).", "HSE06 single point with band energies, with its SCF unconverged, 4 runs (16 atoms, 40 k-points, bands at 10 k-points, spin-polarised): 92 s to 6.1 min each on 32 vCPUs, summing to 15 min.", "Together these used 39 vCPU-hours."]}}